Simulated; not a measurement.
{"formula": "Cu3Ag", "space_group": "P2_1/m", "property": "plasma frequency and Fermi velocity", "method": {"name": "r²SCAN", "program": "The DFT code and BoltzTraP2 26.3.1", "known_error": "In our tests on 28 metals, its plasma frequencies missed the measured ones by 13% in the median and were mostly too high, most of all in the magnets Fe and FeSn, at 1.7 and 2.6 times the measured."}, "notes": ["BoltzTraP2 interpolated the bands from 11086 irreducible k-points. The sums over the Fermi surface are at 300 K, without spin–orbit coupling. The plasma frequency is Drude's, unscreened. All electrons are taken to have one mean free path λ, which isn't calculated. Correlations that make electrons heavier are left out."], "caution": "The crystal's structure or ground state is in some doubt; see the notes after the results.", "structure": {"cell": {"a": 6.388, "b": 2.721, "c": 6.753, "beta": 117.99}, "sites": [["Cu", "2e", 0.0262, 0.25, 0.3595], ["Cu", "2e", 0.335, 0.25, 0.8546], ["Cu", "2e", 0.6106, 0.25, 0.4213], ["Ag", "2e", 0.7809, 0.25, 0.8693]], "relaxed_in": "r²SCAN", "starting_structure": "a calculated one from the Open Quantum Materials Database"}, "values": {"plasma_frequency_eV": 8.02, "rms_fermi_velocity_1e5_m_per_s": 10.5, "resistivity_times_mean_free_path_1e-16_ohm_m2": 8.25, "lowest_plasma_frequency_eV": 7.94, "highest_plasma_frequency_eV": 8.1, "resistivity_times_mean_free_path_along_best_axis_1e-16_ohm_m2": 7.92, "resistivity_times_mean_free_path_along_worst_axis_1e-16_ohm_m2": 8.56}, "ground_state": {"method": "r²SCAN", "program": "dft", "energy_above_hull_meV_per_atom": 85, "magnetic_order": "none"}, "notes_on_the_results": {"notes": ["The plasma frequency is 8.10 eV at 15° from the normal to the bc plane, 8.01 at 15° from c and 7.94 along b, with a root mean square of 8.02. On their own k-mesh, these sums have 0.29 states per eV and atom at the Fermi level.", "The resistivity times λ is 7.92 × 10⁻¹⁶ Ω m² along b, 8.29 at 19° from the normal to the ab plane and 8.56 at 19° from a, with a harmonic mean of 8.25.", "The remaining notes are on the crystal's structure and ground state.", "The crystal's relaxation moved far from the starting structure.", "Another structure of this formula, one from OQMD in space group P4/nmm, lies 28 meV per atom below the crystal."]}, "run_times": {"this_property": ["r²SCAN single point with band energies, 25 runs (8 atoms, 420 k-points): from 11 s (bands at 192 k-points) to 20 s (bands at 923 k-points) on 16 vCPUs (AMD EPYC), summing to 6.8 min.", "BoltzTraP2, band interpolation and Boltzmann transport, 3 runs (8 atoms, 7 bands): from 15 s (546 irreducible k-points) to 19 s (1,404 irreducible k-points) on 4 vCPUs (AMD EPYC), summing to 52 s.", "BoltzTraP2, band interpolation and Boltzmann transport, 2 runs (8 atoms, 7 bands): 52 s (4,118 irreducible k-points) and 7.5 min (11,086 irreducible k-points) on 32 vCPUs.", "Together these used 6.3 vCPU-hours."]}}